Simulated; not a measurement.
{"property": "adsorption energy", "adsorbate": "Ru(EtCp)2", "adsorbate_name": "bis(ethylcyclopentadienyl)ruthenium", "adsorbate_formula": "C14H18Ru", "surface": "bare MgO(100)", "series": ["Adsorption of compounds of Ru on bare MgO(100), changing the ligands", "Adsorption of Ru(EtCp)2 on bare oxides, changing the oxide"], "definition": "The energy of the slab with one adsorbate, less those of the relaxed clean slab and the free adsorbate, so that a negative one means binding. It has no zero-point, thermal or spin–orbit term.", "method": "Plane-wave PAW DFT, with a dipole correction and Gaussian smearing of 0.01 eV, extrapolated to none. r²SCAN+rVV10 relaxed the slabs at a cutoff of 570 eV with the Γ point. rev-vdW-DF2, RPBE-D3, HSE06-D3 and ωB97M-V are self-consistent single points on those structures, at 510 eV (570 for ωB97M-V). D3 is the dftd3 library's, with zero damping for RPBE and Becke–Johnson damping for HSE06. The free adsorbate is in a box, at Γ, relaxed from a conformer that the learned potential OrbMol chose. The DFT code's cutoffs are the middle of a smooth edge, and its single points have its search for lower electronic states. The slab's runs have no spin, and that with the adsorbate was tested for a magnetic state.", "slab": "The slab was cut from the bulk crystal, with 3 planes, of which the lowest is held. Its back is bare and relaxed. Its cell has 48 Mg and 48 O, and one adsorbate on one side, which is 0.71 per nm².", "search": "The learned potential PET-MAD with D3 and another learned potential proposed poses from 240 starts and 48 further moves. DFT took a few steps in 14 trials, and went on to relax 4. The search was for the whole molecule, and didn't look for its reactions, whose products may lie much lower. A further search with PET-MAD, from 80 more starts, let the molecule's ligands slip on its metal, and DFT's trials include its best whole poses. Starts were put in contact, so a barrier may lie between the gas and a structure here.", "known_errors": "Against 25 measured energies of small molecules on bare MgO, TiO₂ and ZnO, r²SCAN+rVV10 passed our check. It missed them by 0.12 eV on average (20% of their mean), always binding too strongly, and changes between like cases by 0.08 eV (23%). The other methods' errors in the energies were 9% in rev-vdW-DF2, 17% in RPBE-D3, 24% in HSE06-D3 and 19% in ωB97M-V. None of those adsorbates had Ru, so this case counts as unchecked. In 76 adsorptions of molecules on silicon and, less often, its oxide and nitride, mostly weak ones, the mean differences from our values corrected to CCSD(T) were 8% (0.05 eV) for r²SCAN+rVV10, 10% for rev-vdW-DF2, 12% for ωB97M-V, 15% for RPBE-D3 and 17% for HSE06-D3. In 70 random cases, two searches that were at least as thorough as this one differed by over 0.05 eV in five (by up to 1.2 eV, or about 50%), and in a sixth only one of them found a minimum with the molecule whole. So a lower structure is missed in a few per cent or more. In 25 cases, 1.3 to 2 times the area moved the energy by 0.02 eV on average (1%), and 0.19 at most. In 27 cases on nine crystalline faces, a slab half as thick again moved it by 0.01 eV on average (1%) and 0.08 at most, but on rutile TiO₂(110) the thickness moved it by up to 0.3 eV (12%).", "adsorption_energy_eV": {"r²SCAN+rVV10": -0.84, "rev-vdW-DF2": -0.65, "RPBE-D3": -1.17, "HSE06-D3": -1.25, "ωB97M-V": -0.9}, "agreement": "The 5 functionals agree on the sign. They span 0.60 eV, or 71% of r²SCAN+rVV10's value.", "log10_of_the_desorption_rate_per_s": {"about": "Only an estimate, which takes the binding energy for the barrier. Its prefactor of 1e16 per second is assumed, and could be off by two or three powers of ten. Each 0.1 eV of error in the energy is about another, and r²SCAN+rVV10 mostly binds too strongly, so the true rate is probably higher, and may lie outside the range. A reaction may come first.", "150 °C": {"r²SCAN+rVV10": 6, "range_over_the_functionals": [1, 8]}, "300 °C": {"r²SCAN+rVV10": 9, "range_over_the_functionals": [5, 10]}}, "in_r²SCAN+rVV10": {"geometry": {"about": "A bond here is a distance within 0.4 Å of the sum of two covalent radii, or 0.3 Å with H.", "binding": "No atom of it is within bonding distance of the surface, and it has no ordinary hydrogen bond.", "pair_that_comes_nearest_to_a_bond_ang": {"adsorbate H to surface Mg": 2.68}, "height_of_its_lowest_C_over_the_outermost_Mg_and_O_ang": 3.13, "its_most_changed_bonds_free_and_adsorbed_ang": {"Ru–C": [[2.177, 2.194], [2.178, 2.194], [2.188, 2.201], [2.188, 2.201]]}, "largest_move_in_the_slab_but_for_H_ang": {"O": 0.02}, "shortest_distance_to_its_periodic_images_ang": 5.03}, "parts_of_the_energy_eV": {"straining_the_slab": 0.0, "straining_the_adsorbate": 0.08, "between_its_periodic_images_without_the_slab": -0.02, "joining_the_two_in_those_shapes": -0.9}, "rVV10's_term_within_the_whole_eV": -0.57, "bader_charges_e": {"net_on_the_adsorbate's_atoms": -0.11}, "dipole_of_the_free_adsorbate_debye": 0.55, "shift_of_the_vacuum_level_on_adsorption_eV": -0.14, "other_relaxed_structures": [{"binding": "No atom of it is within bonding distance of the surface, and it has no ordinary hydrogen bond.", "energy_from_the_same_zero_eV": -0.79}], "structure": {"about": "In Å, from the slab's nearest atom, with z along the outward normal.", "cell_ang": [[11.866, 0.0, 0.0], [0.0, 11.866, 0.0], [0.0, 0.0, 28.0]], "adsorbate": ["Ru -0.57 -2.32 4.23", "C 0.43 -0.70 3.14", "C -0.13 -0.17 4.35", "C -1.08 0.98 4.47", "C -1.60 1.50 3.13", "C 0.49 -0.86 5.44", "C 1.42 -1.80 4.91", "C 1.38 -1.71 3.48", "H 0.18 -0.37 2.14", "H -1.92 0.69 5.11", "H -0.58 1.80 4.99", "H -0.79 1.91 2.53", "H -2.34 2.29 3.27", "H -2.08 0.69 2.55", "H 0.29 -0.69 6.48", "H 2.05 -2.47 5.48", "H 1.98 -2.29 2.79", "C -2.02 -3.39 5.44", "C -2.72 -2.78 4.36", "C -3.87 -1.82 4.48", "C -4.40 -1.32 3.15", "C -2.19 -3.33 3.15", "C -1.18 -4.28 3.48", "C -1.07 -4.32 4.91", "H -2.18 -3.20 6.49", "H -4.68 -2.32 5.02", "H -3.57 -0.98 5.11", "H -4.83 -2.14 2.57", "H -3.61 -0.85 2.56", "H -5.19 -0.58 3.29", "H -2.53 -3.09 2.15", "H -0.59 -4.87 2.79", "H -0.39 -4.94 5.48"], "nearest_atoms_of_the_slab": ["O 0.00 0.00 0.00", "O -2.97 -2.97 0.00", "Mg -1.49 1.48 -0.02", "Mg -4.45 -1.48 -0.02", "O -2.96 0.00 0.02", "Mg 1.49 -1.49 -0.03", "Mg -1.48 -4.46 -0.03", "O 0.00 2.96 0.02", "Mg -1.48 -1.49 -0.02", "O -5.93 -2.97 0.02", "O 2.97 -2.97 0.02", "O 0.00 -5.94 0.02", "Mg 1.49 1.48 -0.03", "Mg -4.45 -4.46 -0.03", "O 0.00 -2.97 0.00", "O -2.97 2.96 0.02", "O -5.93 0.00 0.02", "Mg 1.48 -4.45 -0.02", "O 2.96 0.00 0.01", "Mg -4.45 1.48 -0.02", "O -2.97 -5.93 0.01", "Mg -1.49 4.45 -0.02", "Mg -7.42 -1.48 -0.02"]}}, "orbital_levels_from_the_vacuum_eV": {"about": "A thin slab's edges differ from a thick crystal's, and may be those of either face. An empty level within 1.2 eV of the vacuum is left out.", "r²SCAN+rVV10": {"clean_slab_over_the_whole_zone": {"highest_filled": -5.45, "lowest_empty": -1.36}, "free_adsorbate": {"highest_filled": -4.68}, "with_the_adsorbate_on_the_mesh": {"highest_filled": -4.61, "shares_of_those_on_the_adsorbate": [0.99]}}, "HSE06": {"clean_slab_over_the_whole_zone": {"highest_filled": -6.1, "lowest_empty": -1.22}, "free_adsorbate": {"highest_filled": -5.44}, "with_the_adsorbate_on_the_mesh": {"highest_filled": -5.31, "shares_of_those_on_the_adsorbate": [1.0]}}}, "runs_below": "They are those on the slab with its adsorbate, and any that ran out of memory. The references' had like inputs, and are left out with their warnings. The first steps were stopped after six on purpose, which the DFT code can call a failure.", "run_times": ["run in the DFT code that needed more memory, 2 runs: 72 to 737 s each on 8 vCPUs (AMD EPYC, Intel Xeon).", "relaxations with a learned potential, and not DFT (129 atoms): 50 s on one shared H100.", "search for poses with the learned potential PET-MAD-S 1.6.0 and D3, 2 runs (129 atoms): 1,559 to 2,862 s each on 16 vCPUs (AMD EPYC).", "r²SCAN+rVV10 first steps from several poses in the DFT code, 4 runs (129 atoms): 404 to 495 s each on 8 vCPUs (AMD EPYC, Intel Xeon).", "r²SCAN+rVV10 relaxation, 3 runs (129 atoms): 99 to 128 s each on 8 vCPUs (AMD EPYC, Intel Xeon).", "r²SCAN+rVV10 single point, 2 runs (129 atoms): 167 to 296 s each on 8 vCPUs (AMD EPYC).", "rev-vdW-DF2 and RPBE single points (129 atoms): 124 s on 8 vCPUs (Intel Xeon).", "HSE06 single point (129 atoms): 457 s on 8 vCPUs (Intel Xeon).", "ωB97M-V single point (129 atoms): 835 s on 16 vCPUs (Intel Xeon)."]}